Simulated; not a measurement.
{"formula": "La3BeAlS7", "space_group": "P6_3", "property": "point defect", "of": {"defect": "Mg on La's site"}, "method": {"name": "r²SCAN supercell at one k-point, searched from several starting structures in PBEsol, corrected for its size, and set against HSE06's band edges", "program": "VASP 6.6.1, with our DFT code for the band edges and the permittivity, and pydefect 0.10.1 for the correction", "known_error": "Twenty-four acceptors' levels were 0.26 eV from measured ones on average, and mostly too deep, and localised holes were up to 0.8 eV too deep; formation energies were 0.5 eV off for Schottky and Frenkel pairs, nearly all in halides, and a like calculation of neutral oxygen vacancies was 0.8 eV off."}, "notes": ["Charges from +1 to −1 were calculated, in a supercell of 48 atoms whose images lie 10.2 Å apart. There, at one mean-value k-point, away from Γ, VASP relaxed nine defect structures with PBEsol, and then, with r²SCAN, the best at each charge that the defect held. A relaxation stops, often at its first step in the second functional, once it is predicted to gain under 4 meV more in the first or 8 meV in the second, and that gain is counted. One that runs out of steps may have up to 50 meV left. The size correction (after Kumagai and Oba) uses a static permittivity of 16.6 to 19.7 by axis.", "The remaining notes are on the crystal's structure and ground state.", "The gap in r²SCAN is typically 20 to 30% too narrow, by our tests."], "caution": "Some of these results are doubtful; see the notes after them.", "values": {"host_band_gap_eV": 3.01, "stable_charges": [1, 0, -1], "transition_levels": [{"charges": "+1/0", "above_valence_band_eV": 0.65, "below_conduction_band_eV": 2.36}, {"charges": "0/-1", "above_valence_band_eV": 0.65, "below_conduction_band_eV": 2.36, "kind": "hole localised at the defect"}], "formation_energy_with_fermi_level_at_valence_band_top_eV": {"+1": 1.16, "0": 1.81, "-1": 2.46}, "formation_energy_with_fermi_level_in_mid_gap_eV": 0.96, "growth_for_these_energies": {"favours_the_defect": "most", "chemical_potentials_from_elements_at_0_K_eV": {"Mg": -3.21, "La": -5.81}, "in_equilibrium_with": ["the phases into which the crystal would decompose, in its place", "solid La₂S₃ from the Materials Project", "solid La₉Al₅S₂₁ from the Materials Project", "solid La₁₀S₁₉ from the Materials Project", "solid La₃MgAlS₇ from the Materials Project"]}, "unpaired_electrons": {"+1": 0, "0": 1, "-1": 0}, "capture_of_a_carrier": {"charge_before": 0, "captures": "electron", "zero_phonon_line_eV": 2.36, "relaxation_energy_eV": 0.69, "mean_phonon_energy_meV": 32, "huang_rhys_factor": null, "classical_barrier_to_nonradiative_capture_eV": 1.0, "emission_peak_if_radiative_eV": 1.67, "emission_width_at_300_K_eV": 0.47}}, "structure": {"cell": {"a": 10.198, "c": 5.989}, "sites": [["La", "6c", 0.1411, 0.3916, 0], ["Be", "2b", "1/3", "2/3", 0.4126], ["Al", "2a", 0, 0, 0.2956], ["S", "2b", "1/3", "2/3", 0.7633], ["S", "6c", 0.0785, 0.2153, 0.5527], ["S", "6c", 0.1125, 0.5925, 0.2845]], "relaxed_in": "r²SCAN", "starting_structure": "a calculated one from the Materials Project"}, "ground_state": {"method": "r²SCAN", "program": "our DFT code", "energy_above_hull_meV_per_atom": 66, "magnetic_order": "none"}, "notes_on_the_results": {"notes": ["Aligned by the mean electrostatic potential, HSE06's valence-band top lies 0.34 eV below r²SCAN's, and its conduction-band bottom 0.14 eV above r²SCAN's, whose gap is 2.53 eV with the supercell's settings. Unless it is said below, a deep level stays put while those edges move, so its depth changes by that edge's shift.", "At the level (0/−1) the hole is localised on a single S (one with 1 Be, 2 La and 1 Mg neighbours). Its energy is taken from the orbital that it empties, in the distorted cell with that orbital filled, since r²SCAN would spread it out, and moves with the valence-band top from r²SCAN to HSE06.", "At a charge of −1, it has 4 S at 2.42 to 2.73 Å, where La had 7 S at 2.79 to 3.11 Å (of which 3 S are now 3.38 to 3.71 Å away), and lies 0.6 Å off the site. At a charge of +1, it has 6 S at 2.46 to 3.14 Å, where La had 7 S at 2.79 to 3.11 Å (of which 1 S is now 4.47 Å away), and lies 0.8 Å off the site, and 3 S atoms have moved 0.9 Å off their sites, and two S have formed a bond of 2.13 Å. At a charge of 0 the defect has the localised hole. 62% of its orbital is on one S, with 11% on another S nearby. The first S's bond to Be, of 2.11 Å, lengthens by 0.06 Å, its bond to Mg, of 2.73 Å, lengthens by 1.08 Å, and its 2 bonds to La, of 2.80 to 2.97 Å, lengthen by between 0.05 and 0.11 Å. The S moves 0.68 Å relative to those neighbours.", "These energies put the crystal 65 meV per atom above its competing phases of other formulas, so it is taken as level with them, which narrows the chemical potentials' range or fixes them.", "At a charge of 0 the defect can capture an electron from the conduction-band bottom, which frees 2.36 eV. The atoms then move, by 7.3 amu^½ Å in mass-weighted distance, and give 0.69 eV to phonons, so the emission peaks at 1.67 eV. Of that relaxation, 0.19 eV is the correction for the cell's size, mostly for the ions' polarisation beyond it. The motion and its forces are only those within the cell. By the forces that set off that motion, the phonons' mean energy is 32 meV, and so the Huang–Rhys factor is 22. That makes the band 0.35 eV wide at half its height in the cold, and 0.47 eV at 300 K. The two states' parabolas cross 1.0 eV up, which is the classical barrier to capture without light. Any error in HSE06's gap passes into these energies. Stiff modes rule the phonons' mean energy, and far softer ones the atoms' motion, so that Huang–Rhys factor can't be trusted. In our tests in GaN, this method's emission peaks were 0.15 to 0.9 eV too low.", "Much of the conduction-band bottom lies on La, whose 4f levels r²SCAN misplaces, so the defect's levels are less sure than usual.", "With the Fermi level less than 0.54 eV below the conduction-band bottom its energy is below zero, so it would form until it had pushed the Fermi level back. No growth is in equilibrium with so unstable a crystal. Its own atoms' chemical potentials are on average 0.07 eV higher than those that are used, and one element's may be many times that, which would shift the formation energies, but not the levels.", "The charge 0 is stable by only 0.01 eV, which is within this method's error, so it may not be stable at all. This Mg has no valence electron left to give once the defect's charge is −1, so at +1 the further holes are on the host's atoms. Only the nearest neighbours are listed, so longer bonds may be left out. HSE06 often makes so wide a gap too narrow, by a few tenths of an eV or, in the widest, by over 2 eV, so levels may lie further from one edge or both than is given, and one just inside the true gap may be missed. The edges' error also passes into the formation energies of charged states, and of those with a shallow or localised carrier.", "The remaining notes are on the crystal's structure and ground state.", "The crystal lies 66 meV per atom above another structure of this formula, one from the Materials Project in space group P6_3 too but with its atoms arranged differently."]}, "run_times": {"this_property": ["Our DFT code, r²SCAN single point (24 atoms, 36 k-points): 31 s on 4 vCPUs (Intel Xeon).", "Our DFT code, HSE06 single point with band energies (24 atoms, 36 k-points, bands at 2 k-points): 1.7 min on 32 vCPUs (AMD EPYC).", "Our DFT code, r²SCAN single point with band energies (24 atoms, 45 k-points, bands at 4 k-points): 39 s on 4 vCPUs (Intel Xeon).", "Our DFT code, r²SCAN DFPT Γ-point phonons, permittivity and Born charges with their ground state (24 atoms, 45 k-points, further k-points of its own for the field's response): 2.8 min on 16 vCPUs (Intel Xeon).", "pydefect, finite-size charge corrections, 18 runs: 1 to 3 s each on 4 vCPUs (AMD EPYC), summing to 37 s.", "Its runs, timed or not, include those on the perfect crystal, and any on an element, but not those behind its hull of competing phases."]}}